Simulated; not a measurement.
{"formula": "Nb5Cr4Al", "space_group": "P4/mmm", "property": "orbital make-up of the electronic states", "method": {"name": "r²SCAN, with Löwdin's projections of the states", "program": "our DFT code", "known_error": "In our tests on 61 crystals, our DFT code and VASP agreed within 0.05 eV on a centre and 1 point on a share nine times in ten, but another choice of orbitals often changes a share by 10 to 60% of itself, and typically moves a centre by 0.1 eV, or by 0.3 for an early metal's d and 0.7 for a metal's p."}, "notes": ["Our DFT code projects the states on free atoms' orbitals, made orthogonal by Löwdin's method, and our own script averages over energy, so counts and shares are approximate.", "A shell's centre is the mean energy of the middle 80% of its filled states, over all its element's atoms, and its marks are the means around their 10% and 90% points. Its count includes its share of the bonds, so a formally empty shell has one too.", "Energies are from the Fermi level, and states are counted down to −17 eV. A shell may have gaps between its marks, so its centre is a mean and needn't be a level. Weight in a distant band can pull a mark far out, and the centre too.", "Densities of states are of both spins, and are converged to about 5%, except beside narrow peaks and in dips. Those at the Fermi level are averaged over about 0.1 eV, so beside a steep edge they take in its tail.", "The rest of the states lies in shells that aren't named, such as most elements' outer s, or in no orbital, as between the atoms. Most metals' empty p shells aren't projected on, so their neighbours' counts and shares take in part of that weight.", "The remaining notes are on the crystal's structure and ground state.", "r²SCAN puts the magnetic metals Cr, Fe and Co too low in energy beside many of their compounds, so one that has been made can seem unstable, most of all where that element is among its competing phases.", "r²SCAN can give a metal moments that are too large, or that the real one lacks, and can choose the wrong order."], "caution": "The crystal's structure or ground state is in some doubt; see the notes after the results.", "structure": {"cell": {"a": 3.133, "c": 15.552}, "sites": [["Nb", "1a", 0, 0, 0], ["Nb", "2g", 0, 0, 0.1989], ["Nb", "2g", 0, 0, 0.3904], ["Cr", "2h", 0.5, 0.5, 0.0984], ["Cr", "2h", 0.5, 0.5, 0.2998], ["Al", "1d", 0.5, 0.5, 0.5]], "relaxed_in": "r²SCAN", "starting_structure": "a guess, made by putting other elements into a known structure and scaling its cell"}, "values": {"filled_shells": {"Nb 4d": {"electrons_per_atom": 4.3, "centre_eV": -2.25, "lower_mark_eV": -3.9, "upper_mark_eV": -0.7}, "Cr 3d": {"electrons_per_atom": 5.1, "centre_eV": -1.59, "lower_mark_eV": -3.2, "upper_mark_eV": -0.4}, "Al 3p": {"electrons_per_atom": 2.2, "centre_eV": -3.09, "lower_mark_eV": -6.2, "upper_mark_eV": -0.8}}, "states_at_the_fermi_level_per_eV_per_atom": 0.59, "mean_states_per_eV_per_atom_in_ranges_from_the_fermi_level": {"−1.5 to 0 eV": 1.25, "−0.3 to 0 eV": 0.76, "0 to 0.3 eV": 0.78, "0 to 1.5 eV": 0.71}, "shares_at_the_fermi_level_percent": {"Cr 3d": 47, "Nb 4d": 37, "Al 3p": 2, "the rest": 14}, "states_at_the_fermi_level_per_eV_per_atom_of_its_element": {"Nb 4d": 0.44, "Cr 3d": 0.7, "Al 3p": 0.13}}, "ground_state": {"method": "r²SCAN", "program": "our DFT code", "energy_above_hull_meV_per_atom": 192, "magnetic_order": "antiferromagnetic", "kind_of_order_is_decided_in_this_method": false}, "notes_on_the_results": {"notes": ["Within 1.5 eV of the Fermi level the density of states, per eV and atom and averaged over about 0.1 eV, is highest (1.57) at −1.05 eV. Within 1.5 eV of the Fermi level it is lowest (0.48) at +0.95 eV.", "The remaining notes are on the crystal's structure and ground state.", "The magnetic order is undecided, since the lowest states are too close to rank with confidence."]}, "run_times": {"this_property": ["Our DFT code, r²SCAN single point with density of states (20 atoms, 363 k-points, 1,323-point k-mesh for the density of states, spin-polarised): 52 s on 16 vCPUs (AMD EPYC)."]}}